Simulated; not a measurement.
{"material": "amorphous Hf₅₂Y₄₈ oxide", "nominal_atomic_percent": {"Hf": 18.84, "O": 63.77, "Y": 17.39}, "how_its_cells_were_made": "The learned potential PET-MAD-S 1.6 cooled 6 melts of about 101 atoms (starting temperature 4200 to 4500 K) at 92 to 290 K/ps, with its pressure corrected to DFT's, to 45% of their starting temperature, and then to 300 K in a few ps. VASP, in r²SCAN+rVV10 without spin, then relaxed each glass's atoms and volume at 0 K. Springs kept the hot anions from pairing. So fast a quench leaves more disorder than a real glass has, and the composition may really crystallise or unmix.", "cell": "Number 4 of 6. One cell's values scatter about the glass's.", "atoms_in_the_cell": {"Hf": 19, "O": 65, "Y": 18}, "structure": {"method": "A learned potential's quench, last relaxed in r²SCAN+rVV10 by our DFT code.", "cubic_cell_side_angstrom": 11.079, "positions_angstrom": {"Hf": [[0.39, 1.07, 6.91], [6.03, 1.02, 3.29], [0.32, 5.58, 10.95], [1.6, 7.24, 4.37], [5.94, 4.71, 7.19], [5.67, 7.69, 8.9], [6.04, 2.3, 10.63], [1.33, 1.12, 1.4], [8.4, 8.26, 10.77], [7.6, 9.15, 3.03], [7.97, 2.06, 7.98], [3.08, 7.47, 0.33], [7.82, 7.13, 5.78], [11.04, 8.91, 2.01], [6.27, 5.7, 1.23], [4.75, 8.09, 3.64], [3.43, 1.02, 9.14], [0.79, 10.11, 9.99], [11.07, 7.09, 7.92]], "O": [[7.91, 1.57, 10.08], [7.12, 6.33, 7.68], [7.02, 4.01, 0.2], [4.83, 8.79, 7.48], [9.91, 2.52, 7.8], [10.45, 1.89, 0.67], [9.28, 7.95, 6.94], [1.51, 4.07, 10.22], [1.95, 0.03, 6.17], [7.41, 10.93, 4.33], [0.7, 2.64, 5.75], [5.11, 0.52, 10.1], [4.46, 0.78, 7.44], [0.91, 9.2, 3.79], [6.32, 7.37, 2.47], [0.49, 5.46, 4.63], [0.14, 10.57, 0.85], [0.59, 7.1, 2.63], [0.65, 1.03, 3.33], [9.6, 9.76, 10.17], [5.02, 4.49, 2.22], [4.51, 5.98, 0.14], [9.9, 6.91, 9.96], [9.39, 10.19, 2.61], [8.75, 7.96, 4.15], [4.49, 0.46, 4.7], [1.22, 8.42, 0.17], [10.88, 0.43, 8.78], [2.97, 0.04, 1.82], [3.32, 8.87, 4.93], [2.04, 5.86, 0.9], [10.68, 4.8, 1.66], [10.01, 0.09, 6.07], [9.34, 7.83, 1.5], [4.7, 5.88, 8.39], [7.73, 3.41, 6.46], [1.74, 1.0, 10.46], [3.43, 6.49, 3.93], [4.14, 3.01, 10.0], [0.37, 9.04, 8.29], [4.13, 3.97, 6.65], [7.35, 9.64, 0.89], [7.92, 5.09, 2.41], [2.88, 3.09, 4.19], [7.09, 6.68, 10.58], [10.08, 5.37, 7.8], [5.56, 1.43, 1.36], [7.39, 8.78, 9.0], [3.64, 8.42, 1.93], [5.56, 9.95, 2.88], [8.81, 5.56, 5.11], [7.99, 1.67, 2.42], [6.33, 8.45, 5.01], [6.17, 5.49, 5.31], [9.65, 3.13, 4.01], [4.52, 8.52, 10.35], [1.85, 2.97, 1.69], [2.09, 2.3, 8.05], [5.8, 2.69, 4.33], [2.62, 10.22, 9.05], [6.62, 3.45, 8.72], [1.36, 7.38, 6.41], [7.5, 0.28, 7.35], [1.51, 6.37, 9.1], [9.88, 4.19, 10.37]], "Y": [[2.49, 10.7, 3.94], [4.36, 4.53, 4.28], [9.54, 0.8, 4.03], [4.87, 10.24, 0.78], [7.56, 3.9, 4.24], [8.38, 5.3, 9.32], [8.99, 3.46, 1.24], [9.76, 6.17, 3.16], [8.95, 0.23, 0.63], [10.13, 4.09, 6.12], [5.77, 10.47, 6.24], [9.19, 9.9, 7.92], [2.61, 9.13, 7.12], [0.85, 3.45, 3.57], [0.11, 2.49, 9.73], [3.3, 2.0, 6.01], [3.35, 4.13, 0.77], [2.9, 4.57, 8.56]]}}, "density": {"method": "The volume that VASP's r²SCAN+rVV10 gave after the learned potential's quench.", "known_error": "It was 4% from the measured density (root mean square) in 45 oxide glasses and dense films.", "g_per_cm3": 7.37}, "thermal_conductivity": {"method": "Calculated by the harmonic theory of Allen and Feldman, in r²SCAN+rVV10 without spin, by our plane-wave PAW DFT code. That relaxed the cell's atoms again at its volume, to 0.003 eV/Å, and found its force constants by perturbation theory, at 500 eV and Γ. They were interpolated to 4×4×4 wavevectors, with the long-ranged forces of the Born charges. A mode's diffusivity sums its couplings to the others by the heat flux, and we gave that sum's delta function a Gaussian's standard deviation of 1 meV, which is four spacings of the lower half of the modes. The modes have Bose–Einstein statistics, and the structure is frozen at every temperature. Anharmonicity, the long free paths of sound waves, any electrons' heat and a film's interfaces are left out.", "known_error": "It usually reads low, and it failed its check on films. For about 55 bulk oxide glasses at room temperature, it gave a median 0.8 of the measured value, and 0.65 to 1.1 for eight in ten. About a quarter of those were measured as diffusivities, which we multiplied by our own heat capacities. For 19 oxide and nitride films the median was 0.8 too, but that range was 0.5 to 1.6, and it predicted the changes between one laboratory's films no better than assuming none. In–Zn and In–Ga–Zn oxides read 0.45 to 0.75, and no oxide of Hf or Zr could be checked. Other temperatures are nearly unchecked, and the cold values can be much lower still, as Si₃N₄'s was at 100 K.", "at_300_k_w_per_m_k": 0.865, "along_x_y_and_z_at_300_k_w_per_m_k": [0.847, 0.863, 0.884], "by_temperature_w_per_m_k": {"100 K": 0.445, "150 K": 0.61, "200 K": 0.727, "250 K": 0.808, "300 K": 0.865, "400 K": 0.933, "500 K": 0.969, "600 K": 0.991}}, "dielectric_response": {"method": "Perturbation theory in r²SCAN+rVV10 by our DFT code, on a shifted 2×2×2 mesh, with the ions' part from the harmonic modes at Γ. One soft mode can dominate that part in a cell.", "known_error": "These weren't themselves checked against measurements. In 356 oxide cells both constants were a median 2% above those of a method in VASP, whose static constant erred by about 25% against measured oxides. That one was 1.6 to 1.8 times too high for five of nine films with much La or Zr, and only 0.4 to 0.6 of the four highest measured constants, those of Nb₂O₅, SrTa₂O₆, LaLuO₃ and a bismuth borate.", "electronic_dielectric_constant": 4.12, "static_dielectric_constant": 18.1, "mean_born_charges_e": {"Hf": 4.84, "O": -2.48, "Y": 3.83}}, "notes_on_the_results": {"remarks": ["1 of the 6 melts showed Bragg peaks at first, and ended amorphous only when cooled again, faster."]}, "run_times": ["r²SCAN+rVV10 relaxation, perturbation theory with a field and Allen–Feldman sums in our DFT code (102 atoms): 827 s on 16 vCPUs (AMD EPYC)."]}